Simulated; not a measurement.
{"subject": "A step of wet etching: the Sc–N bond of Sc(OH)F(H₂O)–NHSc(OH)₂(H₂O), attacked in water by HF, with 3 further water molecules", "context": "The cluster is a free molecule that stands for one site of ScN, with no lattice to hold it. A metal starts with at most four neighbours here, fewer than it has in many solids, and so may react far more easily than its film. Its levels include its uptake of water, which is taken to be fast, so they aren't like for like with a nonmetal's. It can take up only the case's own few waters, which it shares with any second metal, so it may still have too few. The etchant is met in dilute HF. Clusters and etchants are crossed systematically, so this needn't be a workable etch, and one step's rate isn't a film's etch rate.", "cluster_smiles": "[OH][Sc]([OH])(<-[OH2])[NH:2][Sc:1]([OH])(<-[OH2])[F]", "etchant_smiles": "[FH:3]", "numbered_atoms": "1 is the centre, 2 leaves it, and 3 or an atom like it attacks. Protons on N, O, S and halogens are free to move, so the names are of the starting forms.", "total_charge": 0, "method": {"search": "A learned potential (OrbMol-v2), with a correction for the solvent that we fitted to DFT, searched at random for the complexes, intermediates and saddles, with protons passing directly or by way of the other molecules. It kept only paths on which the named etchant breaks the named bond, though a water may bind the centre too, and which leave the cluster's other bonds whole. So an attack by another of the molecules, on another bond or on a capping group may be faster. It also left out structures with a further bridge to a metal, which can be much lower. Most of that search ran on a quicker network that we taught to copy the potential, which then refined the lowest. A second search tried more of the waters on each metal, and other ways of sharing them and their protons, at the minima and saddles of the likelier paths, and a third did so again at those that then seemed to decide the barrier. DFT converged those that seemed clearly lower, and ωB97M-V chose among them. B3LYP-D4 binds each of a metal's ligands about 10 kJ/mol more weakly than ωB97M-V. That, and its liking for H₃O⁺, were then allowed for in choosing those forms, the paths and the side wells. All structures are closed shells, so no path by way of radicals, or of the solid's own electrons and holes, was searched.", "structures_and_vibrations": "B3LYP-D4 in PySCF, in a C-PCM continuum of water with SMD's radii (but at least 2 Å for metals), then converged the lowest candidates, followed each saddle downhill to both its ends by relaxations in short steps, and gave the vibrations, by differences of its forces. Its basis is def2-SVP on H to F, and def2-TZVP on heavier atoms without the main groups' f functions, with diffuse functions on N, chalcogens and halogens. Every structure, vibration and energy here is from DFT or beyond. ", "energies": "Final energies are single points by PySCF, in the def2-TZVPD basis with density fitting, in SMD's continuum of water at 25 °C, with SMD18's radii for Br and I and at least 2 Å for each metal. Elements past Kr have def2's scalar-relativistic core potentials, and there is no other relativity, no spin–orbit coupling and no counterpoise correction. The second continuum is C-PCM, with 1.2 times the van der Waals radii (1.32 Å for H, and at least 2.4 Å for metals) and no surface tensions. The values in a vacuum are on the same structures. There most ions with two or more negative charges don't bind their last electrons, which only the basis holds in. CCSD(T) is a composite estimate of its basis limit in a vacuum, with ωB97M-V's solvation energy added: Hartree–Fock in quadruple zeta, MP2's correlation extrapolated from triple and quadruple zeta (both by PySCF), and Psi4's DLPNO-CCSD(T) less its local MP2 in triple zeta, with its normal cut-offs, but for a tight one on pairs and looser ones on triples. The bases are jun-cc-pV(n+d)Z for H, B to F and Al to Cl, cc-pwCVnZ for the d block, and aug-cc-pwCVnZ less its highest diffuse shell for the heavier p block, with core potentials from Cu on. The d block's outer cores and the heavier p block's d shells are correlated, and other cores are frozen. On 14 small reactions of ours, the local approximation was 0.014 eV (0.6% of their mean size) from canonical CCSD(T) on average, and at most 0.04 eV (3%), and bound every complex a little too weakly.", "charges_and_bond_orders": "Charges, Wiberg's bond orders (both in intrinsic atomic orbitals) and frontier levels are ωB97M-V's in SMD. Atoms are numbered by their lines in that point's own structure, and angles are in degrees.", "free_energies": "A free energy adds to each method's energy the zero-point and thermal terms of a rigid rotor and harmonic oscillator, with Grimme's free-rotor entropy for soft modes, at 1 mol/L. Each state is the lowest arrangement that was found for it, with no symmetry number or entropy of conformers, so values are for one bond. Changes of conformer and of hydrogen bonds, the moves of protons away from an intermediate's centre or within the reactants' and products' complexes, and a metal's uptake of water are all taken to be fast.", "barriers_and_rates": "The barrier is the largest rise in free energy along the path, from the separate reactants, their complex, or any intermediate that is reached before that rise's top. B3LYP-D4, with estimated thermal terms, judges which minima off the path are so reached. But where such a minimum seemed deep enough to raise the barrier, and its way in lay within about 30 kJ/mol of that top, ωB97M-V at 25 °C settles it for all methods. Every method's barrier is along the path that is lowest by ωB97M-V, which needn't be its own lowest. Rates are Eyring's, with no tunnelling or recrossing. The continuum is that of pure water at 25 °C at every temperature, which is a rough stand-in for a hot or concentrated bath, and its own entropy is counted in the energy. Bringing molecules together costs a gas's entropy here, so a barrier from the separate reactants probably grows too fast with temperature, by roughly 15 kJ/mol in 100 K, and these rates give no reliable activation energy."}, "known_errors": "These calculations missed their check against measurements, in every method. On 31 measured rates of molecules in water, ωB97M-V's barriers are 13 kJ/mol (17%) off on average, which is over a hundredfold in rate. It orders 49 of 53 clearly different pairs of molecules' rates rightly, but its differences are about as far off as the measured ones are large. Against 19 etch rates of Si, Ge and their compounds, each taken as one site's barrier, it's 27 kJ/mol (30%) off, and orders only 16 of 21 clear pairs rightly, so it doesn't predict selectivities. Its 22 activation energies are 30 kJ/mol (51%) too low on average. No molecule tested an oxidation, fluoride's attack on Si, or any bond of Si or Ge but Si–O, and nothing tested HfO₂, ZrO₂, a low-k film or any III–V compound but AlN. For metals, ωB97M-V's barriers are 15 kJ/mol (29%) too low on average for eight exchanges on dissolved Al and Ga. Against nine etch rates of metals' oxides they are 44 (54%) too low, and order only 8 of 14 clear pairs rightly. In our own tests, three new searches in place of the one, with an earlier and less thorough way of following them up, moved 102 barriers by 4 kJ/mol (6%) on average, 13 of them by over 10, and by at most 26. Converging and vibrating the structures again in a triple-zeta basis on every atom moved 21 smaller cases' barriers by 1.2 kJ/mol (1.4%) on average, and by at most 4. The forces leave out the grid's response. Adding it, on a finer grid, moved 34 structures' free energies by 0.3 kJ/mol on average (0.4% of a typical barrier), and by at most 3.", "separate_reactants": {"about": "The zero of every level is the cluster alone at 1 mol/L, and the etchant together with its waters at 1 mol/L, each in the continuum. The cluster's form has NH₂(Sc)(Sc) and OH(Sc) in place of the named form's NH(Sc)(Sc) and OH₂(Sc), since none was found that is clearly lower by ωB97M-V. Its metal has taken up no more water there, so the other levels include any that it then binds.", "cluster": {"centre": "Sc6", "centre's_charge": 1.5, "centre's_neighbours": [{"atoms": "Sc6–N5", "group": "NH₂(Sc), which leaves", "length_ang": 2.169, "bond_order": 0.47, "charge": -1.04, "hydrogen_bonds_accepted": 0}, {"atoms": "Sc6–O7", "group": "OH", "length_ang": 1.941, "bond_order": 0.81, "charge": -0.92, "hydrogen_bonds_accepted": 0, "angle_from_the_leaving_atom": 107}, {"atoms": "Sc6–O8", "group": "OH", "length_ang": 2.007, "bond_order": 0.61, "charge": -0.88, "hydrogen_bonds_accepted": 1, "angle_from_the_leaving_atom": 104}, {"atoms": "Sc6–F9", "group": "F", "length_ang": 1.923, "bond_order": 0.66, "charge": -0.62, "hydrogen_bonds_accepted": 0, "angle_from_the_leaving_atom": 109}], "highest_filled_eV": -10.675, "lowest_empty_eV": 0.479}, "etchant_with_its_waters": {"molecules": "HF + 3 H₂O", "highest_filled_eV": -11.694}}, "mechanism": "binding first: the metal takes a new group, beside its waters or in place of one, and the bond breaks afterwards", "lowest_path_found": [{"point": "the reactants' complex", "molecules": "Sc₂H₁₅NO₈F⁺ + F⁻", "free_energy_at_25_C_kJ_per_mol": {"ωB97M-V": -102.4, "PBE0-D3(BJ)": -83.1, "r²SCAN-D4": -99.0, "LC-ωPBE-D3(BJ)": -94.0, "ωB97M-V in C-PCM": -123.4}, "energy_without_thermal_terms_by_ωB97M-V_kJ_per_mol": -184.4, "centre": "Sc6", "centre's_charge": 1.4, "centre's_neighbours": [{"atoms": "Sc6–N5", "group": "NH₂(Sc), which leaves", "length_ang": 2.204, "bond_order": 0.46, "charge": -1.01, "hydrogen_bonds_accepted": 0}, {"atoms": "Sc6–O7", "group": "OH₂", "length_ang": 2.234, "bond_order": 0.3, "charge": -0.77, "hydrogen_bonds_accepted": 0, "angle_from_the_leaving_atom": 93}, {"atoms": "Sc6–O8", "group": "OH", "length_ang": 2.02, "bond_order": 0.62, "charge": -0.87, "hydrogen_bonds_accepted": 1, "angle_from_the_leaving_atom": 88}, {"atoms": "Sc6–F9", "group": "F", "length_ang": 1.94, "bond_order": 0.64, "charge": -0.62, "hydrogen_bonds_accepted": 0, "angle_from_the_leaving_atom": 100}, {"atoms": "Sc6–O12", "group": "OH₂", "length_ang": 2.247, "bond_order": 0.3, "charge": -0.74, "hydrogen_bonds_accepted": 0, "angle_from_the_leaving_atom": 88}, {"atoms": "Sc6–O13", "group": "OH₂", "length_ang": 2.262, "bond_order": 0.29, "charge": -0.7, "hydrogen_bonds_accepted": 0, "angle_from_the_leaving_atom": 173}]}, {"point": "saddle 1", "what": "Between the two ends of its descents, Sc6–F10 forms.", "unstable_mode_per_cm": "127i", "that_mode_mostly_changes": ["Sc6–F10"], "free_energy_at_25_C_kJ_per_mol": {"ωB97M-V": -80.3, "PBE0-D3(BJ)": -53.6, "r²SCAN-D4": -74.7, "LC-ωPBE-D3(BJ)": -68.9, "ωB97M-V in C-PCM": -96.1}, "energy_without_thermal_terms_by_ωB97M-V_kJ_per_mol": -159.8, "centre": "Sc6", "centre's_charge": 1.41, "centre's_neighbours": [{"atoms": "Sc6–N5", "group": "NH₂(Sc), which leaves", "length_ang": 2.207, "bond_order": 0.43, "charge": -1.02, "hydrogen_bonds_accepted": 0}, {"atoms": "Sc6–O8", "group": "OH₂", "length_ang": 2.226, "bond_order": 0.31, "charge": -0.73, "hydrogen_bonds_accepted": 0, "angle_from_the_leaving_atom": 93}, {"atoms": "Sc6–F9", "group": "F", "length_ang": 1.949, "bond_order": 0.61, "charge": -0.64, "hydrogen_bonds_accepted": 0, "angle_from_the_leaving_atom": 147}, {"atoms": "Sc6–F10", "group": "F", "length_ang": 2.762, "bond_order": 0.11, "charge": -0.67, "hydrogen_bonds_accepted": 3, "angle_from_the_leaving_atom": 77}, {"atoms": "Sc6–O11", "group": "OH₂", "length_ang": 2.187, "bond_order": 0.36, "charge": -0.73, "hydrogen_bonds_accepted": 0, "angle_from_the_leaving_atom": 82}, {"atoms": "Sc6–O12", "group": "OH", "length_ang": 1.949, "bond_order": 0.82, "charge": -0.9, "hydrogen_bonds_accepted": 0, "angle_from_the_leaving_atom": 104}]}, {"point": "intermediate 1", "what": "an intermediate with the bond whole, and a new group other than water on the metal", "molecules": "Sc₂H₁₃NO₇F₂ + H₂O", "free_energy_at_25_C_kJ_per_mol": {"ωB97M-V": -128.6, "PBE0-D3(BJ)": -108.0, "r²SCAN-D4": -124.1, "LC-ωPBE-D3(BJ)": -119.4, "ωB97M-V in C-PCM": -148.3}, "energy_without_thermal_terms_by_ωB97M-V_kJ_per_mol": -205.7, "centre": "Sc6", "centre's_charge": 1.43, "centre's_neighbours": [{"atoms": "Sc6–N5", "group": "NH₂(Sc), which leaves", "length_ang": 2.186, "bond_order": 0.48, "charge": -1.01, "hydrogen_bonds_accepted": 0}, {"atoms": "Sc6–O7", "group": "OH₂", "length_ang": 2.26, "bond_order": 0.29, "charge": -0.7, "hydrogen_bonds_accepted": 0, "angle_from_the_leaving_atom": 169}, {"atoms": "Sc6–O8", "group": "OH₂", "length_ang": 2.202, "bond_order": 0.33, "charge": -0.75, "hydrogen_bonds_accepted": 0, "angle_from_the_leaving_atom": 82}, {"atoms": "Sc6–F9", "group": "F", "length_ang": 1.938, "bond_order": 0.65, "charge": -0.62, "hydrogen_bonds_accepted": 0, "angle_from_the_leaving_atom": 99}, {"atoms": "Sc6–F10", "group": "F", "length_ang": 1.975, "bond_order": 0.55, "charge": -0.61, "hydrogen_bonds_accepted": 1, "angle_from_the_leaving_atom": 93}, {"atoms": "Sc6–O12", "group": "OH₂", "length_ang": 2.233, "bond_order": 0.29, "charge": -0.76, "hydrogen_bonds_accepted": 0, "angle_from_the_leaving_atom": 97}]}, {"point": "saddle 2", "what": "Between the two ends of its descents, Sc6–N5 breaks and H20 moves from O8 to N5.", "unstable_mode_per_cm": "154i", "that_mode_mostly_changes": ["N5–H20", "N5–Sc6"], "free_energy_at_25_C_kJ_per_mol": {"ωB97M-V": -86.7, "PBE0-D3(BJ)": -63.7, "r²SCAN-D4": -85.0, "LC-ωPBE-D3(BJ)": -76.7, "ωB97M-V in C-PCM": -110.6}, "energy_without_thermal_terms_by_ωB97M-V_kJ_per_mol": -155.4, "centre": "Sc6", "centre's_charge": 1.44, "centre's_neighbours": [{"atoms": "Sc6–N5", "group": "NH₂(Sc), which leaves", "length_ang": 2.836, "bond_order": 0.13, "charge": -1.01, "hydrogen_bonds_accepted": 1}, {"atoms": "Sc6–O7", "group": "OH₂", "length_ang": 2.214, "bond_order": 0.31, "charge": -0.76, "hydrogen_bonds_accepted": 0, "angle_from_the_leaving_atom": 88}, {"atoms": "Sc6–O8", "group": "OH₂", "length_ang": 2.226, "bond_order": 0.29, "charge": -0.77, "hydrogen_bonds_accepted": 0, "angle_from_the_leaving_atom": 61}, {"atoms": "Sc6–F9", "group": "F", "length_ang": 1.944, "bond_order": 0.62, "charge": -0.64, "hydrogen_bonds_accepted": 0, "angle_from_the_leaving_atom": 84}, {"atoms": "Sc6–F10", "group": "F", "length_ang": 1.925, "bond_order": 0.67, "charge": -0.61, "hydrogen_bonds_accepted": 0, "angle_from_the_leaving_atom": 171}, {"atoms": "Sc6–O12", "group": "OH", "length_ang": 2.016, "bond_order": 0.6, "charge": -0.9, "hydrogen_bonds_accepted": 1, "angle_from_the_leaving_atom": 82}], "other_changing_bonds": [{"atoms": "N5–H20", "length_ang": 1.636, "bond_order": 0.18}, {"atoms": "O8–H20", "length_ang": 1.036, "bond_order": 0.64}]}, {"point": "the products' complex", "molecules": "ScH₇O₄F₂ + ScH₈NO₄", "free_energy_at_25_C_kJ_per_mol": {"ωB97M-V": -190.8, "PBE0-D3(BJ)": -169.1, "r²SCAN-D4": -187.8, "LC-ωPBE-D3(BJ)": -183.5, "ωB97M-V in C-PCM": -221.7}, "energy_without_thermal_terms_by_ωB97M-V_kJ_per_mol": -257.1, "centre": "Sc6", "centre's_charge": 1.4, "centre's_neighbours": [{"atoms": "Sc6–N5", "group": "NH₃(Sc), which leaves", "length_ang": 6.308, "bond_order": 0, "charge": -0.81, "hydrogen_bonds_accepted": 0}, {"atoms": "Sc6–O7", "group": "OH", "length_ang": 2.026, "bond_order": 0.6, "charge": -0.87, "hydrogen_bonds_accepted": 1}, {"atoms": "Sc6–O8", "group": "OH₂", "length_ang": 2.213, "bond_order": 0.31, "charge": -0.75, "hydrogen_bonds_accepted": 0}, {"atoms": "Sc6–F9", "group": "F", "length_ang": 1.956, "bond_order": 0.6, "charge": -0.65, "hydrogen_bonds_accepted": 0}, {"atoms": "Sc6–F10", "group": "F", "length_ang": 1.952, "bond_order": 0.62, "charge": -0.64, "hydrogen_bonds_accepted": 0}, {"atoms": "Sc6–O11", "group": "OH₂", "length_ang": 2.211, "bond_order": 0.32, "charge": -0.75, "hydrogen_bonds_accepted": 0}, {"atoms": "Sc6–O12", "group": "OH₂", "length_ang": 2.302, "bond_order": 0.25, "charge": -0.72, "hydrogen_bonds_accepted": 0}], "imaginary_modes_counted_as_real_per_cm": ["53i"]}], "barrier": {"at_25_C_kJ_per_mol": {"ωB97M-V": 41.9, "PBE0-D3(BJ)": 44.3, "r²SCAN-D4": 39.1, "LC-ωPBE-D3(BJ)": 42.7, "ωB97M-V in C-PCM": 37.7}, "range_over_the_methods_kJ_per_mol": 6.6, "that_range_as_percent_of_ωB97M-V's_barrier": 16, "by_ωB97M-V_it_runs": "from intermediate 1 to saddle 2", "its_parts_by_ωB97M-V_kJ_per_mol": {"energy_in_a_vacuum": 88.2, "the_continuum": -37.8, "zero_point_energy": -6.9, "thermal_enthalpy": 0.7, "minus_T_times_entropy": -2.2}, "the_same_rise_by_the_structures'_B3LYP-D4_kJ_per_mol": 46.0}, "rates": [{"celsius": 25, "barrier_by_ωB97M-V_kJ_per_mol": 41.9, "log10_of_the_rate_per_second_with_1_mol_per_L_of_etchant": {"ωB97M-V": 5.4, "PBE0-D3(BJ)": 5.0, "r²SCAN-D4": 5.9, "LC-ωPBE-D3(BJ)": 5.3, "ωB97M-V in C-PCM": 6.2}}, {"celsius": 80, "barrier_by_ωB97M-V_kJ_per_mol": 41.6, "log10_of_the_rate_per_second_with_1_mol_per_L_of_etchant": {"ωB97M-V": 6.7, "PBE0-D3(BJ)": 6.3, "r²SCAN-D4": 7.1, "LC-ωPBE-D3(BJ)": 6.6, "ωB97M-V in C-PCM": 7.3}}], "net_reaction": {"about": "That bond's reaction with the neutral reagent, between separate molecules in the continuum with no explicit water, each at 1 mol/L but for water, which is pure. The form of [OH][Sc]([OH])(<-[OH2])[NH][Sc]([OH])(<-[OH2])[F] that is used has NH₂(Sc)(Sc) and OH(Sc) in place of the named form's NH(Sc)(Sc) and OH₂(Sc), since none was found that is clearly lower by ωB97M-V. The form of [NH2][Sc]([OH])([OH])<-[OH2] that is used has NH₃(Sc) and OH(Sc) in place of the named form's NH₂(Sc) and OH₂(Sc), since none was found that is clearly lower by ωB97M-V. Against eight measured equilibria, ωB97M-V's net reactions are 28 kJ/mol (109%) too favourable for the four in which HF replaces a borate's OH, and 6 (47%) off on average for the rest. Against the NBS tables (Wagman et al., J. Phys. Chem. Ref. Data 11, Suppl. 2, 1982), ωB97M-V in SMD hydrates a lone HF 14 kJ/mol (43%) too weakly, and a water 4 kJ/mol (16%) too strongly, which by itself makes the side with HF too high.", "smiles": "F + [OH][Sc]([OH])(<-[OH2])[NH][Sc]([OH])(<-[OH2])[F] >> [NH2][Sc]([OH])([OH])<-[OH2] + [OH][Sc](<-[OH2])([F])[F]", "free_energy_at_25_C_kJ_per_mol": {"ωB97M-V": -117.8, "PBE0-D3(BJ)": -109.8, "r²SCAN-D4": -116.9, "LC-ωPBE-D3(BJ)": -118.2, "CCSD(T)": -114.5, "ωB97M-V in C-PCM": -110.2}, "energy_without_thermal_terms_by_ωB97M-V_kJ_per_mol": -102.0}, "starts_in_the_search": 11505, "series": ["M(OH)F(H₂O)–NHM(OH)₂(H₂O), in which what changes is the element M", "Sc(OH)F(H₂O)–NHSc(OH)₂(H₂O) with each etchant"], "structures_ang": {"the separate cluster": ["O 1.327 1.526 -0.744", "Sc -0.676 1.460 -0.039", "O -0.676 1.663 1.877", "O -1.820 2.627 -1.067", "N -1.142 -0.612 -0.414", "Sc 0.516 -1.972 -0.096", "O 0.380 -2.625 1.726", "O 2.148 -0.828 -0.343", "F 0.435 -3.358 -1.425", "H 1.531 1.845 -1.637", "H -1.062 2.280 2.512", "H -2.360 3.394 -0.833", "H -1.482 -0.716 -1.378", "H -1.925 -0.901 0.185", "H 0.114 -3.496 2.053", "H 1.775 0.596 -0.621", "H 2.917 -0.884 0.242"], "the reactants' complex": ["O 1.981 -2.092 2.726", "Sc 1.246 -0.792 1.475", "O 2.516 -1.324 -0.247", "O -0.299 0.041 2.786", "N -0.369 -1.432 0.157", "Sc -0.796 -0.012 -1.472", "O -0.181 1.758 -0.256", "O 1.093 -0.311 -2.122", "F -1.833 -1.155 -2.647", "F -1.922 1.640 1.706", "O 1.912 1.086 1.217", "O -2.714 0.494 -0.417", "O -1.228 1.647 -2.948", "H 2.770 -2.073 3.284", "H 2.662 -2.268 -0.416", "H -0.792 -0.572 3.352", "H -0.981 0.682 2.384", "H -1.228 -1.615 0.684", "H 0.697 1.610 0.212", "H 1.524 0.213 -2.810", "H 2.045 -0.945 -1.076", "H -2.552 0.906 0.487", "H 2.776 1.236 0.807", "H -1.307 1.447 -3.895", "H -3.358 -0.220 -0.297", "H -0.120 -2.326 -0.280", "H -0.727 2.476 -2.889", "H -0.814 1.900 0.496"], "saddle 1": ["O 0.190 -1.425 2.985", "Sc 0.763 -0.623 1.289", "O 1.870 0.556 -0.329", "O 1.273 -2.206 0.116", "N -1.184 -0.465 0.286", "Sc -1.254 0.156 -1.831", "O 2.804 -0.327 2.244", "O -2.370 2.026 -1.369", "F -0.323 1.018 -3.311", "F -0.005 2.286 -0.594", "O 0.066 -1.574 -2.050", "O -2.843 -0.721 -2.542", "O 0.346 1.538 1.832", "H 0.688 -1.605 3.793", "H 1.277 1.312 -0.597", "H 1.067 -3.101 0.418", "H 3.398 0.344 1.870", "H -1.808 0.140 0.829", "H 2.020 0.037 -1.135", "H -1.595 2.458 -0.919", "H -3.097 1.989 -0.728", "H 0.586 -1.902 -1.225", "H 0.653 -1.646 -2.817", "H -0.399 1.674 2.436", "H -3.475 -0.310 -3.148", "H -1.622 -1.392 0.315", "H 2.868 -0.233 3.208", "H 0.107 1.995 0.974"], "intermediate 1": ["O 0.942 3.163 -2.177", "Sc 0.220 1.536 -1.309", "O 2.101 0.460 -1.947", "O -1.520 2.326 -0.571", "N 0.813 1.024 0.741", "Sc -0.306 -0.580 1.718", "O -1.815 -2.025 2.579", "O -1.988 0.810 1.425", "F 0.001 -0.089 3.568", "F 1.185 -1.865 1.563", "O 2.328 -1.967 -0.846", "O -1.104 -1.536 -0.136", "O -0.748 -0.015 -2.190", "H 1.680 3.171 -2.802", "H 2.211 -0.451 -1.550", "H -2.551 -2.348 2.034", "H -1.589 3.263 -0.339", "H 1.812 0.806 0.796", "H 2.941 0.920 -1.801", "H -1.883 1.461 0.629", "H -2.885 0.446 1.382", "H -0.764 -2.422 -0.331", "H 1.822 -2.612 -1.362", "H 1.904 -1.961 0.046", "H -0.985 -0.991 -0.993", "H 0.686 1.865 1.315", "H -2.179 -1.880 3.467", "H -0.327 -0.507 -2.909"], "saddle 2": ["O 0.676 1.707 0.020", "Sc 0.131 0.086 -1.425", "O -0.516 -1.070 -2.892", "O -1.085 1.795 -2.359", "N -1.415 -0.347 0.013", "Sc -0.492 -0.737 2.666", "O 1.481 -1.248 1.802", "O -1.070 -2.520 1.464", "F -2.362 -0.499 3.143", "F 0.127 -1.310 4.396", "O 1.709 1.162 -2.695", "O 0.026 1.201 2.464", "O 1.619 -1.108 -0.733", "H 0.449 1.555 1.003", "H -1.277 -0.939 -3.473", "H -1.921 1.553 -2.788", "H -1.299 2.540 -1.773", "H -2.264 -0.685 -0.452", "H 2.236 -0.758 2.162", "H -1.236 -1.805 0.733", "H -0.343 -3.080 1.151", "H -0.571 1.880 2.811", "H 2.621 1.179 -2.364", "H 1.522 2.066 -2.995", "H 1.577 2.060 -0.010", "H -1.731 0.486 0.518", "H 1.576 -1.218 0.775", "H 1.836 -1.948 -1.160"], "the products' complex": ["O 1.527 3.501 -1.283", "Sc 1.028 1.629 -0.903", "O -0.541 0.703 -1.765", "O 2.080 0.449 0.333", "N 2.322 0.931 -2.692", "Sc -1.400 -1.404 1.834", "O -0.953 0.484 2.416", "O 0.622 -1.592 0.954", "F -3.320 -1.429 2.206", "F -0.848 -2.338 3.456", "O -1.974 -0.729 -0.192", "O -1.565 -3.482 0.858", "O -0.216 2.262 0.771", "H 1.841 3.844 -2.130", "H -0.536 0.365 -2.671", "H 1.214 -0.795 0.725", "H 2.610 0.763 1.078", "H 2.000 1.310 -3.587", "H -0.569 0.646 3.289", "H 2.328 -0.088 -2.795", "H 0.803 -2.279 0.296", "H -2.112 -3.536 0.058", "H -2.895 -0.464 -0.328", "H -1.406 -0.170 -0.835", "H -1.849 -4.223 1.417", "H 3.299 1.218 -2.591", "H -0.953 2.873 0.623", "H -0.535 1.553 1.456"]}, "run_times": ["search by a learned potential (OrbMol-v2) plus a model of solvation (28 atoms): 782 s on 32 vCPUs (AMD EPYC).", "convergence of saddles, with the descents to their ends, by B3LYP-D4 in C-PCM water, in PySCF, 4 runs (28 atoms): 498 to 1,192 s each on 16 vCPUs (AMD EPYC).", "relaxation of the lowest candidates by B3LYP-D4 in C-PCM water, in PySCF, 6 runs (28 atoms): 201 to 980 s each on 16 vCPUs (AMD EPYC, Intel Xeon).", "search by a learned potential (OrbMol-v2) plus a model of solvation, 10 runs (11 to 28 atoms): 44 to 2,960 s each on 16 vCPUs (AMD EPYC, Intel Xeon).", "vibrations by B3LYP-D4 in C-PCM water, in PySCF, 5 runs (28 atoms): 653 to 1,122 s each on 32 vCPUs (AMD EPYC, Intel Xeon).", "def2-TZVPD single points in PySCF, in four functionals in SMD water, and in ωB97M-V also in C-PCM and a vacuum, 10 runs (28 atoms): 749 to 1,226 s each on 8 vCPUs (AMD EPYC, Intel Xeon).", "relaxation of the lowest candidates by B3LYP-D4 in C-PCM water, in PySCF (17 atoms): 390 s on 8 vCPUs (AMD EPYC).", "vibrations by B3LYP-D4 in C-PCM water, in PySCF (17 atoms): 359 s on 16 vCPUs (AMD EPYC).", "relaxation of the lowest candidates by B3LYP-D4 in C-PCM water, in PySCF, 8 runs (2 to 11 atoms): 12 to 150 s each on 4 vCPUs (AMD EPYC, Intel Xeon).", "vibrations by B3LYP-D4 in C-PCM water, in PySCF, 5 runs (2 to 11 atoms): 7 to 174 s each on 4 vCPUs (AMD EPYC, Intel Xeon).", "def2-TZVPD single points in PySCF, in four functionals in SMD water, and in ωB97M-V also in C-PCM and a vacuum, 6 runs (2 to 17 atoms): 11 to 539 s each on 4 vCPUs (AMD EPYC, Intel Xeon).", "search by a learned potential (OrbMol-v2) plus a model of solvation, 2 runs (2 to 8 atoms): 11 to 172 s each on 4 vCPUs (AMD EPYC)."]}